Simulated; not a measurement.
{"formula": "ZrTiRu", "space_group": "P4/nmm", "property": "Mössbauer parameters", "of": {"nucleus": "99Ru"}, "method": {"name": "r²SCAN", "program": "dft", "known_error": "In our tests its isomer shifts missed 11 measured ones by 0.06 mm/s on average, of a range of 1.9."}, "notes": ["The parameters are for atoms at rest. Velocities are for the γ ray of 89.4 keV. The coupling is eQVzz, for the excited level's tabulated quadrupole moment Q of +231 mb (Stone, IAEA, INDC(NDS)-0833, 2021).", "The isomer shift is against Ru metal, from the density at the nucleus by a straight line that is fitted to the measured shifts of 11 sites. Four of those are complex ions, which we calculated in salts of our own choice. We haven't compared this nucleus's calculated couplings with measured ones."], "structure": {"origin_choice": 2, "cell": {"a": 3.171, "c": 10.227}, "sites": [["Zr", "2c", 0.25, 0.25, 0.106], ["Ti", "2c", 0.25, 0.25, 0.4126], ["Ru", "2c", 0.25, 0.25, 0.7254]], "relaxed_in": "r²SCAN", "starting_structure": "a calculated one from the Alexandria database"}, "values": {"sites": {"Ru": {"isomer_shift_mm_per_s": 0.01, "quadrupole_coupling_mm_per_s": 0.02, "Vzz_1e21_V_per_m2": 0.23, "asymmetry": 0, "Vzz_axis": "along c"}}}, "ground_state": {"method": "r²SCAN", "program": "dft", "energy_above_hull_meV_per_atom": 93, "magnetic_order": "none"}, "notes_on_the_results": {"notes": ["By Löwdin's projections, Ru's d orbitals hold 7.46 electrons, and dxy + dx²−y² − (dxz + dyz)/2 − dz² is −0.01, with z along the axis of Vzz. These counts move charge from anions to cations, so they compare only between sites with like neighbours, and to about 0.03 electron. A positive imbalance makes Vzz more positive, but uneven p orbitals, which aren't counted, often outweigh it."]}, "run_times": {"this_property": ["r²SCAN single point with electric field gradients (6 atoms, 3,888 k-points): 6 s on 16 vCPUs (AMD EPYC).", "r²SCAN single point with electric field gradients (6 atoms, 1,800 k-points): 23 s on 4 vCPUs (Intel Xeon).", "r²SCAN single point (6 atoms, 864 k-points): 24 s on 4 vCPUs (Intel Xeon).", "Together these used 4.7 vCPU-minutes."]}}